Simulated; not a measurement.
{"formula": "CaMgZn", "space_group": "P2_1/c", "property": "orbital make-up of the electronic states", "method": {"name": "r²SCAN, with Löwdin's projections of the states", "program": "our DFT code", "known_error": "In our tests on 61 crystals, our DFT code and VASP agreed within 0.05 eV on a centre and 1 point on a share nine times in ten, but another choice of orbitals often changes a share by 10 to 60% of itself, and typically moves a centre by 0.1 eV, or by 0.3 for an early metal's d and 0.7 for a metal's p."}, "notes": ["Our DFT code projects the states on free atoms' orbitals, made orthogonal by Löwdin's method, and our own script averages over energy, so counts and shares are approximate.", "A shell's centre is the mean energy of the middle 80% of its filled states, over all its element's atoms, and its marks are the means around their 10% and 90% points. Its count includes its share of the bonds, so a formally empty shell has one too.", "In our tests against measurement (in arXiv:1505.05245 and arXiv:2007.11150), r²SCAN put the d states of Zn and Cd 1.6 to 3.2 eV too high.", "Energies are from the Fermi level, and states are counted down to −17 eV. A shell may have gaps between its marks, so its centre is a mean and needn't be a level. Weight in a distant band can pull a mark far out, and the centre too.", "Densities of states are of both spins, and are converged to about 5%, except beside narrow peaks and in dips. Those at the Fermi level are averaged over about 0.1 eV, so beside a steep edge they take in its tail.", "The empty d shell of Ca is projected on for the shares, and not for the counts.", "The d shell of Ca is wide enough to take in part of the neighbours' states, so its weight at the Fermi level can be too high."], "caution": "Some of these results are doubtful; see the notes after them.", "structure": {"cell": {"a": 6.663, "b": 5.873, "c": 8.173, "beta": 111.32}, "sites": [["Ca", "4e", 0.1701, 0.1085, 0.3708], ["Mg", "4e", 0.4166, 0.6085, 0.3013], ["Zn", "4e", 0.1789, 0.6024, 0.5246]], "relaxed_in": "r²SCAN", "starting_structure": "a calculated one from the Alexandria database"}, "values": {"filled_shells": {"Zn 3d": {"electrons_per_atom": 10.0, "centre_eV": -7.37, "lower_mark_eV": -7.6, "upper_mark_eV": -7.2}}, "states_at_the_fermi_level_per_eV_per_atom": 0.59, "mean_states_per_eV_per_atom_in_ranges_from_the_fermi_level": {"−1.5 to 0 eV": 0.48, "−0.3 to 0 eV": 0.59, "0 to 0.3 eV": 0.58, "0 to 1.5 eV": 0.61}, "shares_at_the_fermi_level_percent": {"Ca 3d": 39, "the rest": 61}, "states_at_the_fermi_level_per_eV_per_atom_of_its_element": {"Ca 3d": 0.68, "Zn 3d": 0.006}}, "ground_state": {"method": "r²SCAN", "program": "our DFT code", "energy_above_hull_meV_per_atom": 25, "magnetic_order": "none"}, "notes_on_the_results": {"notes": ["Within 1.5 eV of the Fermi level the density of states, per eV and atom and averaged over about 0.1 eV, is highest (0.72) at +1.20 eV. Within 1.5 eV of the Fermi level it is lowest (0.37) at the lower end of that range.", "The rest of the states lies in shells that aren't named, such as most elements' outer s, or in no orbital, as between the atoms. At the Fermi level it is so large that the named shells are a poor description. Most metals' empty p shells aren't projected on, so their neighbours' counts and shares take in part of that weight.", "The remaining notes are on the crystal's structure and ground state.", "Another structure of this formula, one from Alexandria in space group Pnma, lies 8 meV per atom below the crystal."]}, "run_times": {"this_property": ["Our DFT code, r²SCAN single point with density of states, 2 runs (12 atoms, 180 k-points, 1,089-point k-mesh for the density of states): 41 to 44 s each on 16 vCPUs (Intel Xeon).", "Of these, the runs added for the analysis of the shells (methods run: r²SCAN) used 11 vCPU-minutes.", "Of these, the runs added for the analysis of the Fermi level (methods run: r²SCAN) used 12 vCPU-minutes.", "A calculation may also rest on runs that weren't added for it."]}}